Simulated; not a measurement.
{"formula": "Bi2Si2O7", "space_group": "C2/m", "property": "relaxed structure and formation energy", "method": {"name": "r²SCAN", "program": "dft", "known_error": "On oxides and halides in our tests, it missed measured formation enthalpies by 0.07 eV per atom and volumes by 1% on average. Its competing phases and elements may have used one too. Put on one zero, their energies agreed within 0.13 meV per atom in nine of ten, but about one magnetic run in fifty ended in another state."}, "notes": ["A learned potential took the relaxation's first steps, and DFT finished it. No distortion of lower symmetry was looked for, except any that an order of spins or orbitals brings, so the crystal may be unstable against one.", "The values with spin–orbit coupling rest on a further run, with no atom moved. All the others leave it out. In our tests on four compounds of Pb, formation energies lay 0.12 eV per atom below measured enthalpies on average without the coupling, and 0.03 below with it.", "The hull is built from a list of measured and predicted phases of these elements, in the same method. Most of those were relaxed by a learned potential and then loosely by DFT, which in a few left the potential's cell as it was.", "Without spin–orbit coupling, which lowers free atoms of Tl, Pb, Bi and Po, the cohesive energy is too high.", "A label such as O1 counts that element's sites, in the structure's order.", "The formation energy is relative to rhombohedral Bi, diamond Si and O₂ molecules.", "Our list of phases has no other structure of this formula, so none was compared.", "With spin–orbit coupling a gap in r²SCAN is usually too narrow, so it needn't be nearer the real one than the gap without."], "caution": "Some of these results are doubtful; see the notes after them.", "structure": {"cell": {"a": 7.093, "b": 9.271, "c": 4.714, "beta": 99.98}, "sites": [["Bi", "4g", 0, 0.306, 0], ["Si", "4i", 0.2185, 0, 0.4285], ["O", "2c", 0, 0, 0.5], ["O", "4i", 0.3692, 0, 0.7355], ["O", "8j", 0.2503, 0.1455, 0.251]], "relaxed_in": "r²SCAN", "before_relaxation": {"source": "a calculated one, made by putting other elements into a structure from the Materials Project or the Crystallography Open Database and relaxing it with the learned potential PET-OMat", "space_group": "C2/m", "cell": {"a": 7.156, "b": 9.405, "c": 4.766, "beta": 100.2}, "sites": [["Bi", "4g", 0, 0.3079, 0], ["Si", "4i", 0.2159, 0, 0.4223], ["O", "2c", 0, 0, 0.5], ["O", "4i", 0.3709, 0, 0.7252], ["O", "8j", 0.2436, 0.1452, 0.2419]]}}, "values": {"formation_energy_eV_per_atom": -2.241, "energy_above_hull_meV_per_atom": 53, "cohesive_energy_eV_per_atom": 5.31, "band_gap_eV": 2.74, "gap_is_direct": false, "least_direct_gap_eV": 2.8, "density_g_per_cm3": 6.38, "volume_Å3_per_atom": 13.88, "magnetic_order": "none", "formation_energy_with_spin_orbit_eV_per_atom": -2.143, "band_gap_with_spin_orbit_eV": 2.28, "least_direct_gap_with_spin_orbit_eV": 2.33, "dimensions_of_bonding": 3, "is_polar": false, "nearest_neighbours_Å": {"Si–O": 1.62, "Bi–O": 2.29}, "neighbours": {"Bi": "6 O (2 at 2.29, 2 at 2.34 and 2 at 2.46 Å)", "Si": "4 O (2 at 1.62 and 2 at 1.64 Å) [SiO₄ tetrahedron]", "O1": "2 Si at 1.64 Å (180° apart)", "O2": "1 Si at 1.64 Å and 2 Bi at 2.29 Å", "O3": "1 Si at 1.62 Å and 2 Bi at 2.34 and 2.46 Å"}, "shortest_distances_of_other_pairs_Å": {"Si–Si": 3.28, "Bi–Si": 3.55, "Bi–Bi": 3.6}, "lowest_mixture_of_other_formulas": [{"formula": "Bi4Si3O12", "space_group": "I-43d", "share_of_atoms": 0.864, "formation_energy_eV_per_atom": -2.179, "structure_is_from": "the Materials Project"}, {"formula": "SiO2", "space_group": "P3_221", "share_of_atoms": 0.136, "formation_energy_eV_per_atom": -3.021, "structure_is_from": "the Materials Project"}], "energy_above_that_mixture_meV_per_atom": 53}, "notes_on_the_results": {"notes": ["In a separate calculation of its elastic constants at 0 K, a strain lowered the structure's energy, so it came out mechanically unstable. These values are for it undistorted.", "The relaxed crystal is itself among the listed phases, one from Alexandria.", "No moments survive from a start with parallel spins.", "The band gap is indirect, from a point near k = (0.22, 0, 0.33) to the zone-boundary point k = (0, 0, 0.5). At their nearest, the two edges' k-points lie 0.27 Å⁻¹ apart. The least direct gap lies at the zone-boundary point k = (0, 0, 0.5). Here k is in the reciprocal axes of the conventional cell.", "Without spin–orbit coupling, a wide gap in r²SCAN of an oxide of Bi is typically within about 10% of the measured edge of absorption."]}, "run_times": {"relaxation_and_ground_state": ["r²SCAN single point, 3 runs (11 atoms): from 5 s (48 k-points) to 13 s (256 k-points) on 4 vCPUs, summing to 26 s.", "r²SCAN relaxation (11 atoms, 75 k-points, 7 steps): 8 s on 4 vCPUs (AMD EPYC 9R45).", "r²SCAN single point with band energies (11 atoms, 75 k-points, bands at 130 k-points): 7 s on 16 vCPUs (AMD EPYC).", "r²SCAN single point with band energies, 2 runs (11 atoms, 75 k-points): 8 s (bands at 26 k-points) and 8 s (bands at 10 k-points) on 4 vCPUs (AMD EPYC).", "r²SCAN+SOC single point with band energies, 2 runs (11 atoms, 48 k-points): 7 s (bands at 12 k-points) and 8 s (with a search for the band edges over many further k-points) on 16 vCPUs (AMD EPYC).", "Together these used 9.2 vCPU-minutes."]}}